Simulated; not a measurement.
{"material": "amorphous La₃₉Ti₃₇Si₂₄ oxide", "nominal_atomic_percent": {"La": 13.9, "O": 64.35, "Si": 8.56, "Ti": 13.19}, "how_its_cells_were_made": "The learned potential PET-MAD-S 1.6 cooled 6 melts of about 100 atoms (starting temperature 3900 to 4300 K) at 85 to 94 K/ps, with its pressure corrected to DFT's, to 45% of their starting temperature, and then to 300 K in a few ps. VASP, in r²SCAN+rVV10 without spin, then relaxed each glass's atoms and volume at 0 K. Springs kept the hot anions from pairing. So fast a quench leaves more disorder than a real glass has, and the composition may really crystallise or unmix.", "cell": "Number 5 of 6. One cell's values scatter about the glass's.", "atoms_in_the_cell": {"La": 14, "O": 65, "Si": 9, "Ti": 13}, "structure": {"method": "A learned potential's quench, last relaxed in r²SCAN+rVV10 by our DFT code.", "cubic_cell_side_angstrom": 11.251, "positions_angstrom": {"La": [[3.14, 1.78, 5.75], [6.97, 7.29, 11.22], [9.25, 4.08, 6.86], [10.7, 8.18, 0.64], [5.14, 10.39, 2.75], [8.29, 11.14, 5.62], [8.43, 2.41, 11.23], [6.55, 7.17, 6.65], [4.46, 10.0, 9.71], [5.12, 3.57, 2.02], [3.21, 7.03, 1.99], [1.16, 3.46, 0.39], [0.31, 0.93, 3.5], [9.22, 4.89, 2.95]], "O": [[1.74, 6.09, 0.28], [10.71, 7.22, 2.82], [1.42, 0.9, 1.43], [0.2, 2.92, 7.49], [2.66, 5.6, 8.85], [3.93, 10.56, 0.78], [1.02, 9.77, 4.14], [3.92, 7.59, 10.85], [6.9, 1.52, 4.77], [3.25, 11.16, 4.24], [1.61, 5.49, 4.37], [8.61, 0.55, 1.41], [9.32, 6.67, 10.57], [0.85, 0.82, 5.99], [10.15, 9.94, 2.62], [0.23, 3.82, 2.6], [2.72, 8.58, 8.52], [9.43, 9.01, 5.11], [2.23, 10.64, 10.01], [2.76, 3.95, 6.88], [3.81, 6.87, 6.73], [10.4, 4.96, 4.96], [8.97, 0.26, 9.69], [6.49, 2.41, 9.94], [5.15, 5.86, 2.78], [5.15, 2.1, 6.69], [6.45, 7.64, 4.44], [0.15, 0.43, 8.52], [8.44, 9.11, 0.9], [9.88, 4.36, 0.48], [3.44, 8.66, 3.63], [10.74, 1.81, 10.74], [4.86, 3.23, 4.33], [0.1, 7.46, 5.43], [5.94, 1.27, 2.22], [7.75, 4.18, 4.97], [6.9, 0.14, 7.83], [6.49, 6.22, 8.92], [0.79, 7.94, 9.93], [4.79, 4.02, 8.88], [6.56, 4.8, 11.2], [6.76, 9.39, 9.92], [9.57, 1.38, 6.84], [11.13, 9.08, 7.69], [3.68, 2.81, 0.26], [7.65, 6.52, 2.25], [2.1, 2.99, 9.4], [7.8, 3.11, 2.21], [8.66, 4.33, 9.4], [5.04, 9.02, 7.43], [1.6, 9.06, 1.3], [5.67, 8.18, 1.89], [11.24, 4.85, 9.57], [4.42, 1.07, 9.0], [7.55, 10.46, 3.22], [11.06, 10.26, 10.56], [8.41, 9.19, 7.5], [1.86, 2.76, 4.18], [8.99, 6.61, 6.94], [5.52, 4.95, 6.43], [0.6, 5.52, 6.98], [2.72, 9.32, 6.1], [9.37, 1.2, 3.92], [2.74, 4.45, 2.27], [7.19, 3.2, 7.55]], "Si": [[1.63, 4.14, 3.4], [3.57, 8.42, 7.12], [11.15, 1.35, 7.16], [0.41, 5.85, 5.41], [8.65, 10.28, 2.0], [9.78, 5.15, 10.31], [6.28, 7.04, 2.96], [2.6, 9.69, 4.52], [10.58, 0.43, 9.95]], "Ti": [[10.8, 8.62, 3.9], [7.63, 1.47, 3.02], [3.84, 2.64, 9.78], [7.88, 10.25, 8.86], [9.9, 8.12, 6.71], [2.41, 6.93, 10.1], [6.21, 3.31, 5.5], [6.63, 4.51, 9.45], [0.99, 9.48, 9.05], [4.0, 5.09, 7.41], [1.26, 4.32, 8.24], [6.15, 1.8, 8.19], [2.1, 10.66, 0.64]]}}, "density": {"method": "The volume that VASP's r²SCAN+rVV10 gave after the learned potential's quench.", "known_error": "It was 4% from the measured density (root mean square) in 45 oxide glasses and dense films.", "g_per_cm3": 4.5}, "thermal_conductivity": {"method": "Calculated by the harmonic theory of Allen and Feldman, in r²SCAN+rVV10 without spin, by our plane-wave PAW DFT code. That relaxed the cell's atoms again at its volume, to 0.003 eV/Å, and found its force constants by perturbation theory, at 500 eV and Γ. They were interpolated to 4×4×4 wavevectors, with the long-ranged forces of the Born charges. A mode's diffusivity sums its couplings to the others by the heat flux, and we gave that sum's delta function a Gaussian's standard deviation of 1.1 meV, which is four spacings of the lower half of the modes. The modes have Bose–Einstein statistics, and the structure is frozen at every temperature. Anharmonicity, the long free paths of sound waves, any electrons' heat and a film's interfaces are left out.", "known_error": "It usually reads low, and it failed its check on films. For about 55 bulk oxide glasses at room temperature, it gave a median 0.8 of the measured value, and 0.65 to 1.1 for eight in ten. About a quarter of those were measured as diffusivities, which we multiplied by our own heat capacities. For 19 oxide and nitride films the median was 0.8 too, but that range was 0.5 to 1.6, and it predicted the changes between one laboratory's films no better than assuming none. In–Zn and In–Ga–Zn oxides read 0.45 to 0.75, and no oxide of Hf or Zr could be checked. Other temperatures are nearly unchecked, and the cold values can be much lower still, as Si₃N₄'s was at 100 K.", "at_300_k_w_per_m_k": 0.681, "along_x_y_and_z_at_300_k_w_per_m_k": [0.712, 0.621, 0.711], "by_temperature_w_per_m_k": {"100 K": 0.367, "150 K": 0.492, "200 K": 0.577, "250 K": 0.637, "300 K": 0.681, "400 K": 0.738, "500 K": 0.771, "600 K": 0.791}}, "dielectric_response": {"method": "Perturbation theory in r²SCAN+rVV10 by our DFT code, on a shifted 2×2×2 mesh, with the ions' part from the harmonic modes at Γ. One soft mode can dominate that part in a cell.", "known_error": "These weren't themselves checked against measurements. In 356 oxide cells both constants were a median 2% above those of a method in VASP, whose static constant erred by about 25% against measured oxides. That one was 1.6 to 1.8 times too high for five of nine films with much La or Zr, and only 0.4 to 0.6 of the four highest measured constants, those of Nb₂O₅, SrTa₂O₆, LaLuO₃ and a bismuth borate.", "electronic_dielectric_constant": 3.82, "static_dielectric_constant": 15.9, "mean_born_charges_e": {"La": 4.23, "O": -2.27, "Si": 3.45, "Ti": 4.4}}, "run_times": ["r²SCAN+rVV10 relaxation, perturbation theory with a field and Allen–Feldman sums in our DFT code (101 atoms): 618 s on 16 vCPUs (AMD EPYC)."]}